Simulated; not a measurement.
{"formula": "Mg2RuAl", "space_group": "P4mm", "property": "plasma frequency and Fermi velocity", "method": {"name": "r²SCAN", "program": "The DFT code and BoltzTraP2 26.3.1", "known_error": "In our tests on 28 metals, its plasma frequencies missed the measured ones by 13% in the median and were mostly too high, most of all in the magnets Fe and FeSn, at 1.7 and 2.6 times the measured."}, "notes": ["BoltzTraP2 interpolated the bands from 288 irreducible k-points. The sums over the Fermi surface are at 300 K, without spin–orbit coupling. The plasma frequency is Drude's, unscreened. All electrons are taken to have one mean free path λ, which isn't calculated. Correlations that make electrons heavier are left out."], "values": {"plasma_frequency_eV": 4.71, "rms_fermi_velocity_1e5_m_per_s": 6.7, "resistivity_times_mean_free_path_1e-16_ohm_m2": 15.3, "lowest_plasma_frequency_eV": 4.54, "highest_plasma_frequency_eV": 5.04, "resistivity_times_mean_free_path_along_best_axis_1e-16_ohm_m2": 13.4, "resistivity_times_mean_free_path_along_worst_axis_1e-16_ohm_m2": 16.4}, "structure": {"cell": {"a": 3.186, "c": 6.73}, "sites": [["Mg", "1a", 0, 0, 0], ["Mg", "1b", 0.5, 0.5, 0.3192], ["Ru", "1a", 0, 0, 0.561], ["Al", "1b", 0.5, 0.5, 0.7212]], "relaxed_in": "r²SCAN", "starting_structure": "a calculated one from the Alexandria database"}, "ground_state": {"method": "r²SCAN", "program": "dft", "energy_above_hull_meV_per_atom": 87, "magnetic_order": "none"}, "notes_on_the_results": {"notes": ["The plasma frequency is 4.54 eV in the ab plane and 5.04 along c, with a root mean square of 4.71. On their own k-mesh, these sums have 0.32 states per eV and atom at the Fermi level.", "The resistivity times λ is 16.4 × 10⁻¹⁶ Ω m² in the ab plane and 13.4 along c, with a harmonic mean of 15.3."]}, "run_times": {"this_property": ["r²SCAN single point with band energies, 3 runs (4 atoms, 576 k-points): from 8 s (bands at 108 k-points) to 18 s (bands at 320 k-points) on 4 vCPUs (AMD EPYC), summing to 35 s.", "BoltzTraP2, band interpolation and Boltzmann transport, 2 runs (4 atoms, 5 bands): 8 s (288 irreducible k-points) and 9 s (108 irreducible k-points) on 4 vCPUs (AMD EPYC).", "Together these used 3.5 vCPU-minutes."]}}